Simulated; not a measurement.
{"formula": "Pd2CuSb", "space_group": "Fm-3m", "property": "orbital make-up of the electronic states", "method": {"name": "r²SCAN, with Löwdin's projections of the states", "program": "our DFT code", "known_error": "In our tests on 61 crystals, our DFT code and VASP agreed within 0.05 eV on a centre and 1 point on a share nine times in ten, but another choice of orbitals often changes a share by 10 to 60% of itself, and typically moves a centre by 0.1 eV, or by 0.3 for an early metal's d and 0.7 for a metal's p."}, "notes": ["Our DFT code projects the states on free atoms' orbitals, made orthogonal by Löwdin's method, and our own script averages over energy, so counts and shares are approximate.", "A shell's centre is the mean energy of the middle 80% of its filled states, over all its element's atoms, and its marks are the means around their 10% and 90% points. Its count includes its share of the bonds, so a formally empty shell has one too.", "Energies are from the Fermi level, and states are counted down to −12 eV, or −17 for Sb 5s and Sb 5p. A shell may have gaps between its marks, so its centre is a mean and needn't be a level. Weight in a distant band can pull a mark far out, and the centre too.", "Densities of states are of both spins, and are converged to about 5%, except beside narrow peaks and in dips. Those at the Fermi level are averaged over about 0.1 eV, so beside a steep edge they take in its tail.", "The rest of the states lies in shells that aren't named, such as most elements' outer s, or in no orbital, as between the atoms. Most metals' empty p shells aren't projected on, so their neighbours' counts and shares take in part of that weight.", "These states are calculated without spin–orbit coupling, which would split Sb 5p."], "structure": {"cell": {"a": 6.311}, "sites": [["Pd", "8c", 0.25, 0.25, 0.25], ["Cu", "4a", 0, 0, 0], ["Sb", "4b", 0.5, 0.5, 0.5]], "relaxed_in": "r²SCAN", "starting_structure": "a calculated one from the Alexandria database"}, "values": {"filled_shells": {"Pd 4d": {"electrons_per_atom": 9.4, "centre_eV": -3.38, "lower_mark_eV": -5.4, "upper_mark_eV": -1.5}, "Cu 3d": {"electrons_per_atom": 9.8, "centre_eV": -2.51, "lower_mark_eV": -4.0, "upper_mark_eV": -1.7}, "Sb 5s": {"electrons_per_atom": 1.6, "centre_eV": -10.28, "lower_mark_eV": -11.6, "upper_mark_eV": -2.4}, "Sb 5p": {"electrons_per_atom": 3.4, "centre_eV": -4.54, "lower_mark_eV": -6.7, "upper_mark_eV": -0.7}}, "states_at_the_fermi_level_per_eV_per_atom": 0.52, "mean_states_per_eV_per_atom_in_ranges_from_the_fermi_level": {"−1.5 to 0 eV": 0.51, "−0.3 to 0 eV": 0.49, "0 to 0.3 eV": 0.37, "0 to 1.5 eV": 0.27}, "shares_at_the_fermi_level_percent": {"Pd 4d": 34, "Sb 5p": 25, "Sb 5s": 15, "Cu 3d": 7, "the rest": 19}, "states_at_the_fermi_level_per_eV_per_atom_of_its_element": {"Pd 4d": 0.35, "Cu 3d": 0.15, "Sb 5s": 0.31, "Sb 5p": 0.51}}, "ground_state": {"method": "r²SCAN", "program": "our DFT code", "energy_above_hull_meV_per_atom": 53, "magnetic_order": "none"}, "notes_on_the_results": {"notes": ["Within 1.5 eV of the Fermi level the density of states, per eV and atom and averaged over about 0.1 eV, is highest (0.77) at −1.05 eV. It stays above half of that from −1.23 to +0.13 eV. Within 1.5 eV of the Fermi level it is lowest (0.16) at the upper end of that range."]}, "run_times": {"this_property": ["Our DFT code, r²SCAN single point with density of states (4 atoms, 10×10×10 k-mesh, 18×18×18 k-mesh for the density of states): 11 s on 4 vCPUs (AMD EPYC)."]}}